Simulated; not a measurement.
{"formula": "Mg2Pt3Al5", "space_group": "Cmc2_1", "property": "electric field gradients and quadrupole couplings", "method": {"name": "r²SCAN", "program": "dft", "known_error": "These runs use's own PAW data, which differ from the ground state's."}, "notes": ["The gradients are for atoms at rest. Vzz is the tensor's principal value of largest size. A coupling is the size of eQVzz/h, for the isotope's tabulated quadrupole moment Q (Stone, IAEA, INDC(NDS)-0833, 2021). A site's number counts its element's sites in the structure's order.", "Spin–orbit coupling is left out, which can move the gradients at and beside Pt. In our tests it moved some heavy elements' by next to nothing, and Bi's in Bi₂Se₃ by over half."], "values": {"sites": {"Mg1": {"Vzz_1e21_V_per_m2": 0.35, "asymmetry": 0.46, "isotope": "25Mg", "quadrupole_coupling_size_MHz": 1.67, "highest_NQR_line_MHz": 0.483}, "Mg2": {"Vzz_1e21_V_per_m2": 2.08, "asymmetry": 0.24, "isotope": "25Mg", "quadrupole_coupling_size_MHz": 10.0, "highest_NQR_line_MHz": 2.97}, "Pt1": {"Vzz_1e21_V_per_m2": 16.2, "asymmetry": 0.08, "Vzz_axis": "towards a neighbouring Mg"}, "Pt2": {"Vzz_1e21_V_per_m2": 14.0, "asymmetry": 0.54, "Vzz_axis": "at 77° to its shortest bond (to Al)"}, "Pt3": {"Vzz_1e21_V_per_m2": 14.9, "asymmetry": 0.16, "Vzz_axis": "along c (towards a neighbouring Al)"}, "Al1": {"Vzz_1e21_V_per_m2": 2.81, "asymmetry": 0.56, "isotope": "27Al", "quadrupole_coupling_size_MHz": 9.97, "highest_NQR_line_MHz": 2.84}, "Al2": {"Vzz_1e21_V_per_m2": 1.28, "asymmetry": 0.63, "isotope": "27Al", "quadrupole_coupling_size_MHz": 4.55, "highest_NQR_line_MHz": 1.28}, "Al3": {"Vzz_1e21_V_per_m2": 2.39, "asymmetry": 0.34, "isotope": "27Al", "quadrupole_coupling_size_MHz": 8.46, "highest_NQR_line_MHz": 2.48}, "Al4": {"Vzz_1e21_V_per_m2": -1.8, "asymmetry": 0.32, "isotope": "27Al", "quadrupole_coupling_size_MHz": 6.38, "highest_NQR_line_MHz": 1.88}, "Al5": {"Vzz_1e21_V_per_m2": 1.36, "asymmetry": 0.61, "isotope": "27Al", "quadrupole_coupling_size_MHz": 4.82, "highest_NQR_line_MHz": 1.36}}}, "structure": {"cell": {"a": 4.16, "b": 24.26, "c": 6.573}, "sites": [["Mg", "4a", 0, 0.0254, 0], ["Mg", "4a", 0, 0.316, 0.1554], ["Pt", "4a", 0, 0.1175, 0.7706], ["Pt", "4a", 0, 0.2764, 0.6855], ["Pt", "4a", 0, 0.4591, 0.7925], ["Al", "4a", 0, 0.0946, 0.3936], ["Al", "4a", 0, 0.2053, 0.9728], ["Al", "4a", 0, 0.2099, 0.3895], ["Al", "4a", 0, 0.3771, 0.5485], ["Al", "4a", 0, 0.4406, 0.1731]], "relaxed_in": "r²SCAN", "starting_structure": "a calculated one from the Alexandria database"}, "ground_state": {"method": "r²SCAN", "program": "dft", "energy_above_hull_meV_per_atom": 81, "magnetic_order": "none"}, "notes_on_the_results": {"notes": ["By Löwdin's projections in the DFT code, Pt1's d orbitals hold 9.15 electrons, and dxy + dx²−y² − (dxz + dyz)/2 − dz² is −0.11, with z along the axis of Vzz; Pt2's d orbitals hold 9.09 electrons, and dxy + dx²−y² − (dxz + dyz)/2 − dz² is −0.05, with z along the axis of Vzz; Pt3's d orbitals hold 9.16 electrons, and dxy + dx²−y² − (dxz + dyz)/2 − dz² is −0.01, with z along the axis of Vzz. These counts move charge from anions to cations, so they compare only between sites with like neighbours, and to about 0.03 electron. A positive imbalance makes Vzz more positive, but uneven p orbitals, which aren't counted, often outweigh it.", "The gradient at Pt1, Pt2 and Pt3 is what is left of large parts that cancel.", "At Mg1, Mg2, Al1, Al2, Al3, Al4 and Al5, a coarser mesh of k-points may change the gradient by up to a quarter, or by 0.04 × 10²¹ V/m² where it is small.", "We haven't compared a gradient at Pt1, Pt2 and Pt3 with measurement, so the known error doesn't cover it."]}, "run_times": {"this_property": ["r²SCAN single point with electric field gradients (20 atoms, 560 k-points): 3.5 min on 4 vCPUs (Intel Xeon).", "r²SCAN single point with electric field gradients on a coarser k-mesh as a check (20 atoms, 336 k-points): 1.7 min on 4 vCPUs (Intel Xeon).", "r²SCAN single point (20 atoms, 336 k-points): 25 s on 16 vCPUs (AMD EPYC).", "Together these used 27 vCPU-minutes."]}}